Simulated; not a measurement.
{"formula": "LaMgB", "space_group": "Cmcm", "property": "optical response and colour of a metal", "method": {"name": "r²SCAN", "program": "dft", "known_error": "In our tests on 21 metals, its reflectance near 633 nm missed the measured one by 4 percentage points in the median, but by 19 to 28 in copper, TiN and AuAl₂, and in an earlier test by 38 in VN."}, "notes": ["The spectrum is that of independent particles, without local fields or spin–orbit coupling. The free electrons' damping isn't calculated, but taken as 0.1 eV. The transitions between bands are smeared by 0.1 eV, and their lifetimes, which would smooth peaks and dips, are left out.", "A reflectance is a flat surface's at normal incidence, and the colour is that of its mirror reflection in daylight. They and ε are means over polarisations. The film is free-standing and has that mean ε, and the sunlight is AM1.5G. The sphere is far smaller than the wavelength, and a value for a range is a mean over photon energy. The dip is the lowest clear local minimum from 390 to 750 nm, and its place is only rough.", "r²SCAN misplaces the f levels of La, so the transitions from or to them are unreliable.", "The lowest plasmon is taken as the first energy at which ε₁ rises through zero with an ε₂ under 2, or under 5 if that zero is sharp. The strongest peak of energy loss can lie far higher. Over 8 eV ε₁ often grazes zero, so the plasmon can be many eV wide, and another zero could have counted. Its energy hasn't been tested against measurement."], "structure": {"cell": {"a": 3.883, "b": 21.083, "c": 3.203}, "sites": [["La", "4c", 0, 0.0849, 0.25], ["Mg", "4c", 0, 0.2911, 0.25], ["B", "4c", 0, 0.4887, 0.25]], "relaxed_in": "r²SCAN", "starting_structure": "a calculated one from the Alexandria database"}, "values": {"unscreened_plasma_energy_of_free_electrons_eV": 4.55, "least_unscreened_plasma_energy_over_polarisations_eV": 3.09, "polarisation_of_plasmon_and_onset": "along c", "lowest_plasmon_eV": 8.72, "interband_onset_eV": null, "reflectance_percent": {"450 nm": 53, "550 nm": 60, "633 nm": 61, "650 nm": 62}, "permittivity_at_633_nm": {"ε1": -8.3, "ε2": 15}, "dip_in_reflectance": {"wavelength_nm": 400, "reflectance_percent": 47}, "interband_ε2": {"0.5 eV": 58, "0.75 eV": 36, "1 eV": 33, "1.25 eV": 28, "1.5 eV": 24, "2 eV": 14, "3 eV": 8.1, "5 eV": 5.5}, "plasmonic_quality_−ε1/ε2_at_633_nm": 0.56, "colour_CIELAB": {"L*": 82, "a*": -1, "b*": 6, "C*": 6}, "sunlight_absorbed_by_an_opaque_piece_percent": 36, "daylight_through_a_10_nm_film_percent": 31, "width_of_hyperbolic_range_eV": 0.0, "absorption_of_a_small_sphere_in_water_um2_per_um3": {"400 to 700 nm": 22, "700 to 1350 nm": 5.1}, "mean_interband_ε2_from_800_to_2500_nm": 34}, "ground_state": {"method": "r²SCAN", "program": "dft", "energy_above_hull_meV_per_atom": 51, "magnetic_order": "none"}, "notes_on_the_results": {"notes": ["The free electrons' plasma energy is 4.55 eV (3.8 along a, 3.1 along b and 6.2 along c). The plasmon is given for light polarised along c, where the crystal conducts best. With the transitions between bands, the lowest plasmon lies at 8.72 eV, where that polarisation's ε₁ rises through zero and ε₂, with the free electrons' part, is 1.2.", "For light polarised along c, the ε₂ of the transitions between bands is already over 1 at 0.3 eV, the lowest energy that is looked at, so no onset is given. A clear window, in which it stays under 1 just above the plasmon, is looked for only where the plasmon lies under 5 eV.", "At 633 nm, by axis, ε is −3.5 + 15i along a, −6.0 + 12i along b and −15 + 17i along c. Depending on the polarisation, it reflects 54% along a, 58% along b and 72% along c, a contrast of 18 points.", "The absorption of a small sphere of it in water has no strong, clear peak between 0.5 and 5 eV, but rises to 93 μm² per μm³ by 5 eV. The sphere's plasmon needs ε₁ near −3.5 and a small ε₂.", "From 2.83 eV to 3.27 eV, ε₁ is negative for one polarisation and positive for another. But to count as hyperbolic it has to be larger in size than ε₂ in both, and no such range is 0.05 eV wide. Within that stretch it comes nearest at 3.08 eV, where ε is −1.7 + 8.1i along a, 2.3 + 10i along b and −5.7 + 7.3i along c."]}, "run_times": {"this_property": ["r²SCAN single point with independent-particle optics (6 atoms, 528 k-points, 264-point k-mesh for the optics, 88 bands, k·p interpolation between the k-points): 49 s on 4 vCPUs (AMD EPYC)."]}}